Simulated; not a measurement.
{"formula": "Cu2ZnSnS4", "space_group": "Pmn2_1", "property": "elastic stiffness", "method": {"name": "r²SCAN, from the stresses under strains of about 1% with the atoms relaxed, at 0 K", "program": "dft", "known_error": "In our tests of r²SCAN on semiconductors and insulators without moments, the bulk modulus was typically 6% from the measured one (167 crystals), and the shear modulus 4%, mostly too high (57)."}, "notes": ["The constants are the independent ones, in Voigt's notation, with x along a and y in the plane of a and b.", "The first three moduli are a polycrystal's, as Hill's means of Reuss's and Voigt's bounds, and they give the sound speeds and the Debye temperature. The hydrostatic bulk modulus is a single crystal's, in the limit of zero pressure. The minimum conductivity is Cahill's estimate of what vibrations alone would carry in the same solid fully disordered, at high temperature, and isn't the crystal's.", "An elastically stable crystal can still have unstable vibrations.", "The values leave out spin–orbit coupling.", "The remaining notes are on the crystal's structure and ground state.", "A real form can lie above another if it is made at high pressure or temperature. DFT can also misrank two forms, as r²SCAN puts rutile above anatase, and hcp Co above bcc.", "r²SCAN puts Cu's and Ag's filled d levels too high, so such a compound's gap is typically 0.6 to 1.1 eV too narrow, and can close."], "caution": "The crystal's structure or ground state is in some doubt; see the notes after the results.", "values": {"bulk_modulus_GPa": 76.4, "shear_modulus_GPa": 31.8, "young_modulus_GPa": 83.8, "poisson_ratio": 0.32, "elastically_stable": true, "elastic_constants_GPa": {"C11": 123, "C12": 57.6, "C13": 44.6, "C22": 119, "C23": 45.9, "C33": 151, "C44": 27.3, "C55": 25.3, "C66": 29.4}, "density_g_per_cm3": 4.6, "hydrostatic_bulk_modulus_GPa": 76.2, "bulk_modulus_bounds_GPa": [76.2, 76.5], "shear_modulus_bounds_GPa": [30.9, 32.7], "universal_anisotropy_index": 0.29, "bulk_over_shear_modulus": 2.4, "young_moduli_along_x_y_z_GPa": [91.1, 87.2, 128], "linear_compressibilities_along_x_y_z_per_TPa": [4.52, 4.73, 3.85], "longitudinal_sound_speed_km_per_s": 5.08, "transverse_sound_speed_km_per_s": 2.63, "mean_sound_speed_km_per_s": 2.94, "debye_temperature_K": 324, "minimum_lattice_thermal_conductivity_W_per_m_K": 0.79}, "measured": ["Measured on Cu2ZnSnS4 (I-4): Debye temperature 294 K (polycrystal, calorimetric, relaxation calorimetry).", "Measured on Cu2ZnSnS4 (ordered kesterite, I-4): bulk modulus 74 GPa (300 K, high-pressure powder XRD).", "Measured on Cu2ZnSnS4 (tetragonal): density 4.49 g/cm³ (directly measured).", "Measured on Cu2ZnSnS4 (tetragonal): density 4.55 g/cm³ (calculated from X-ray cell).", "Measured on Cu2ZnSnS4 (kesterite, I-4): density 4.547 g/cm³ (powder, X-ray density, X-ray diffraction)."], "structure": {"cell": {"a": 7.606, "b": 6.615, "c": 6.305}, "sites": [["Cu", "4b", 0.2508, 0.1682, 0], ["Zn", "2a", 0, 0.3341, 0.4952], ["Sn", "2a", 0, 0.6639, 0.9957], ["S", "2a", 0, 0.3177, 0.8669], ["S", "2a", 0, 0.6711, 0.383], ["S", "4b", 0.2432, 0.1554, 0.3626]], "relaxed_in": "r²SCAN", "starting_structure": "a calculated one from the Materials Project"}, "ground_state": {"method": "r²SCAN", "program": "dft", "energy_above_hull_meV_per_atom": 10, "magnetic_order": "none"}, "notes_on_the_results": {"notes": ["The remaining notes are on the crystal's structure and ground state.", "Another structure of this formula, a measured one (COD 4328658) in space group I-4, lies 8 meV per atom below the crystal."]}, "run_times": {"this_property": ["r²SCAN relaxation in a fixed cell for the elastic constants, 6 runs (16 atoms, 648 k-points): from 3.4 min to 9.1 min (both of those: 5 steps) on 16 vCPUs, summing to 36 min."]}}